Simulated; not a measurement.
{"film": "amorphous ZrO₂", "guest": "Cd", "charge": "+2", "method": "Plane-wave PAW DFT in our DFT code, at Γ, in fixed periodic cells with one added atom of the guest. Many starts were proposed by a learned potential, and r²SCAN found every structure here, with a cutoff of 330 eV, coarse grids and a held total spin. Energies are single points at those structures, with a free spin and the program's search for lower electronic states, in r²SCAN, r²SCAN+rVV10 and PBEsol at 570 eV, and in HSE06 and DD-PBE0 at 510 eV. (The cutoffs are smooth, and the program's warnings quote their upper ends, 10% higher.) Another method may prefer another site, spin or path than r²SCAN's. DD-PBE0 is PBE0 with 1/ε∞ of exact exchange, here 0.22. A full shell with a wide gap was tested for a magnetic state only in r²SCAN. There is no spin–orbit coupling, and no thermal or zero-point term. A cell's highest filled and lowest empty Kohn–Sham levels are given where they lie at the guest, shifted for its images, which can put them outside the gap.", "cells": "The film is modelled by 6 periodic cells, with no surface, which were chosen from 12 for a low energy and a wide gap. First the learned potential PET-MAD-S 1.6 quenched them from the melt at a median rate of about 70 K/ps, with springs to keep hot anions from pairing. r²SCAN, in an earlier build of our DFT code, then aged each by keeping whichever of over 100 local disturbances lowered it, and r²SCAN+rVV10 relaxed it to zero stress. This record uses 3 of them.", "check_against_measurements": "This film and charge haven't been checked. In the method's main check, which it missed, singly charged ions' barriers in SiO₂ and As₂Se₃ were about a quarter too low. Six looser comparisons were from 56% too low to 31% too high, and four disputed or doubtful measurements were missed by factors of 2 to 9.", "known_errors": "Cells' barriers scatter by a median 21% of their mean. A missed chain leaves a barrier too high, and a missed site too low. Searched twice as hard from another seed, 11 barriers under 2.8 eV moved by a mean of 7% (37% at worst). Higher ones are usually too high: 11 moved by a mean of 12% (39% at worst), mostly downwards. The RPA, at r²SCAN's structures, differed from 113 full shells' barriers by a mean of 4%, and VASP's r²SCAN from 14 barriers by 1%. In cells four times as large, 9 barriers at charge +1 moved by a mean of 1.4%, and 3 other saddles weren't found again. Real films have rarer and deeper traps, and other defects, than a few small cells do.", "film_alone": {"atoms_in_a_cell": {"O": 72, "Zr": 36}, "density_g_per_cm3": 5.51, "r²SCAN_permittivity_at_Γ_as_a_median_of_three_cells": {"static": 21.48, "optical": 4.61}, "gap_at_Γ_eV": {"r²SCAN": 4.1, "r²SCAN+rVV10": 4.09, "PBEsol": 3.59, "HSE06": 5.17, "DD-PBE0": 5.66}}, "definitions": "A cell's barrier is the highest top on the lowest chain of hops found that takes the guest from its lowest site to a site at least 10 Å away, and counts from the lowest site. The search, in r²SCAN, pulled the guest from the low sites in many directions, ran elastic bands between some of them, converged the saddles that mattered, and relaxed to both sides of each. The other methods were run only at the first site and r²SCAN's one or two highest tops, so they can miss their own highest. It's that atom's own barrier, with no field and no other defect. The charge is the whole cell's, and the barrier has no correction for its images. The film's strain energy is that of its atoms as they stand, with the guest taken away, over the untouched film. Its lasting change compares the last site with the first, each emptied and relaxed. Two of the film's atoms count as bonded up to 0.33 Å over their covalent radii's sum, unless both are Si, Ge, B or P and they share two or more N, O or C neighbours. A bond is listed as broken or made only if their distance also changes by over 0.5 Å, and a metal's contacts with metals, Si or Ge aren't listed.", "this_charge's_mean_energy_over_the_stablest_at_mid-gap_eV": {"r²SCAN": 0.0, "HSE06": 0.0}, "mean_barrier_eV": {"r²SCAN": 3.79, "r²SCAN+rVV10": 3.8, "PBEsol": 3.41, "HSE06": 3.72, "DD-PBE0": 3.72}, "methods_spread_percent_of_r²SCAN's": 10, "methods_agree_on_the_cells'_order": false, "rates": {"about": "log₁₀ of the rate a second of such a move, from each method's mean barrier, with an assumed prefactor of 10¹³ a second, no field, and the film and the charge unchanged. An error of 0.2 eV is 1.5 powers of ten at 400 °C.", "100 °C": {"r²SCAN": -38.2, "r²SCAN+rVV10": -38.3, "PBEsol": -33.1, "HSE06": -37.2, "DD-PBE0": -37.2, "r²SCAN's_slowest_and_fastest_cells": [-41.7, -34.8]}, "400 °C": {"r²SCAN": -15.4, "r²SCAN+rVV10": -15.5, "PBEsol": -12.5, "HSE06": -14.9, "DD-PBE0": -14.9, "r²SCAN's_slowest_and_fastest_cells": [-17.3, -13.5]}}, "by_cell": {"cell 1": {"search": "3 paths that a learned potential proposed, 204 pulls and 20 bands met 51 sites and 23 converged saddles, in 8,276 force calls, of which the last 4,878 gained little or nothing.", "barrier_eV": {"r²SCAN": 3.54, "r²SCAN+rVV10": 3.54, "PBEsol": 3.23, "HSE06": 3.55, "DD-PBE0": 3.54}, "r²SCAN": {"lowest_site": {"film's_bonds_changed": "none", "neighbours_Å": "O 2.14, O 2.19, O 2.25, O 2.33, O 2.34, O 2.62", "guest's_Bader_charge_e": 1.28, "cell's_moment_μB": 0, "film's_strain_energy_eV": 1.44, "atoms_within_3.6_Å_of_the_guest_xyz": "O -0.82 1.77 -0.88; O 1.41 -1.41 0.90; O -1.50 -1.67 -0.04; O -1.55 0.59 1.64; O -0.25 -0.32 -2.31; O 2.04 1.05 1.28; O 2.28 1.39 -1.29; Zr 3.02 -0.38 -0.01; Zr 0.03 -3.24 0.28; Zr -2.27 0.45 -2.34; Zr -2.01 2.53 0.66; Zr -2.42 -1.34 1.88; O 0.71 -2.84 -1.67; Zr 0.83 3.06 -1.23; O 2.68 -1.05 -1.89; Zr 1.95 -0.38 2.86; O -3.26 1.18 -0.59; Zr 1.67 0.42 -3.10"}, "highest_top": {"distance_from_the_lowest_site_Å": 2.1, "film's_bonds_changed_since_then": {"broken": {"Zr–O": 2}, "made": {"Zr–O": 3}}, "neighbours_Å": "O 2.06, O 2.08, O 2.13, O 2.39", "guest's_Bader_charge_e": 1.23, "cell's_moment_μB": 0, "film's_strain_energy_eV": 4.56, "atoms_within_3.6_Å_of_the_guest_xyz": "O -0.22 1.29 -1.59; O 0.98 -1.81 0.30; O -1.34 -0.42 1.61; O 2.37 0.27 -0.23; O -1.75 -2.17 -0.97; Zr 0.18 -2.03 2.15; O -0.67 2.83 0.66; Zr -2.24 1.83 -0.87; Zr 1.83 1.92 -1.56; O 1.56 -0.12 2.70; O 1.59 0.13 -2.83; Zr -2.90 -1.61 0.59; O -2.11 0.50 -2.65; Zr 2.87 -1.87 -0.39; Zr 2.94 0.98 1.59; Zr -0.35 0.19 -3.57"}, "hops": [{"top_eV": 3.08, "neighbours_at_the_top_Å": "O 2.12, O 2.14, O 2.24, O 2.35, O 2.65", "next_site_eV": 2.28, "neighbours_there_Å": "O 2.15, O 2.20, O 2.29, O 2.29, O 2.33, O 2.56", "guest_moves_Å": 0.2, "film's_largest_move_Å": 2.3}, {"top_eV": 3.54, "neighbours_at_the_top_Å": "O 2.06, O 2.08, O 2.13, O 2.39", "next_site_eV": 2.21, "neighbours_there_Å": "O 2.11, O 2.13, O 2.19, O 2.31, O 2.51", "guest_moves_Å": 4.0, "film's_largest_move_Å": 0.8, "lesser_sites_passed": 1}, {"top_eV": 3.3, "neighbours_at_the_top_Å": "O 2.16, O 2.18, O 2.19, O 2.51, O 2.54", "next_site_eV": 1.83, "neighbours_there_Å": "O 2.18, O 2.18, O 2.23, O 2.42, O 2.44", "guest_moves_Å": 2.3, "film's_largest_move_Å": 2.2}, {"top_eV": 2.18, "neighbours_at_the_top_Å": "O 2.09, O 2.11, O 2.21, O 2.40, O 2.48", "next_site_eV": 1.92, "neighbours_there_Å": "O 2.11, O 2.11, O 2.15, O 2.30, O 2.32", "guest_moves_Å": 2.6, "film's_largest_move_Å": 0.3}, {"top_eV": 2.83, "neighbours_at_the_top_Å": "O 2.00, O 2.08, O 2.08, O 2.44", "next_site_eV": 2.34, "neighbours_there_Å": "O 2.13, O 2.14, O 2.21, O 2.29, O 2.68", "guest_moves_Å": 3.7, "film's_largest_move_Å": 1.7, "lesser_sites_passed": 3}, {"top_eV": 2.71, "neighbours_at_the_top_Å": "O 2.17, O 2.18, O 2.29, O 2.31, O 2.39, O 2.55", "next_site_eV": 2.5, "neighbours_there_Å": "O 2.13, O 2.18, O 2.27, O 2.39, O 2.48, O 2.63, O 2.63", "guest_moves_Å": 0.9, "film's_largest_move_Å": 1.7}], "film's_bonds_changed_at_the_end": "none", "lasting_change_in_the_film_eV": 0.0}}, "cell 2": {"search": "3 paths that a learned potential proposed, 219 pulls and 12 bands met 76 sites and 24 converged saddles, in 8,054 force calls, of which the last 4,763 gained little or nothing.", "barrier_eV": {"r²SCAN": 4.05, "r²SCAN+rVV10": 4.04, "PBEsol": 3.57, "HSE06": 4.11, "DD-PBE0": 4.09}, "r²SCAN": {"lowest_site": {"film's_bonds_changed": {"made": {"Zr–O": 1}}, "neighbours_Å": "O 2.22, O 2.23, O 2.27, O 2.33, O 2.47, O 2.53", "guest's_Bader_charge_e": 1.33, "cell's_moment_μB": 0, "film's_strain_energy_eV": 1.5, "atoms_within_3.6_Å_of_the_guest_xyz": "O -1.60 -1.28 -0.85; O -0.97 1.85 0.78; O 0.49 -0.67 2.11; O 2.29 -0.45 -0.04; O 0.63 -0.56 -2.32; O 1.10 1.95 -1.19; Zr 2.49 -0.36 2.05; Zr -1.48 -0.79 -2.80; Zr -0.21 3.35 -0.47; O 2.47 1.81 1.46; Zr 2.42 -1.63 -1.78; O 0.93 -3.02 -1.37; O -3.35 -0.22 1.17; Zr -2.51 1.51 2.04; Zr 3.19 1.52 -0.69"}, "highest_top": {"distance_from_the_lowest_site_Å": 3.1, "film's_bonds_changed_since_then": {"broken": {"Zr–O": 1}, "made": {"Zr–O": 1}}, "neighbours_Å": "O 2.08, O 2.10, O 2.17, O 2.24", "guest's_Bader_charge_e": 1.16, "cell's_moment_μB": 0, "film's_strain_energy_eV": 3.02, "atoms_within_3.6_Å_of_the_guest_xyz": "O -0.69 -1.05 -1.66; O 1.44 0.21 1.52; O 0.87 1.52 -1.27; O -1.67 0.51 1.41; Zr -0.12 -0.42 2.74; Zr -2.25 -1.64 -0.37; O -1.01 -2.07 1.61; Zr 2.40 1.57 0.12; O 0.46 2.82 0.93; Zr 0.02 0.58 -2.98; O -2.00 2.48 -0.34; O 0.47 -3.18 -0.44; O 1.56 -0.73 -2.82; Zr -0.32 3.39 -1.08; Zr -1.57 2.65 1.81; O 3.51 0.14 -0.69"}, "hops": [{"top_eV": 4.05, "neighbours_at_the_top_Å": "O 2.08, O 2.10, O 2.17, O 2.24", "next_site_eV": 3.21, "neighbours_there_Å": "O 2.09, O 2.10, O 2.17, O 2.25", "guest_moves_Å": 6.7, "film's_largest_move_Å": 0.6, "lesser_sites_passed": 2}, {"top_eV": 3.41, "neighbours_at_the_top_Å": "O 2.06, O 2.08, O 2.18, O 2.46", "next_site_eV": 2.72, "neighbours_there_Å": "O 2.20, O 2.22, O 2.23, O 2.33, O 2.36, O 2.50", "guest_moves_Å": 3.3, "film's_largest_move_Å": 1.1, "lesser_sites_passed": 2}, {"top_eV": 3.54, "neighbours_at_the_top_Å": "O 2.05, O 2.28, O 2.28, O 2.32, O 2.59, Zr 2.71", "next_site_eV": 2.01, "neighbours_there_Å": "O 2.20, O 2.32, O 2.33, O 2.36, O 2.42, O 2.55, O 2.57, Zr 2.97", "guest_moves_Å": 3.6, "film's_largest_move_Å": 1.2, "lesser_sites_passed": 1}], "film's_bonds_changed_at_the_end": "none", "lasting_change_in_the_film_eV": 0.0}}, "cell 3": {"search": "10 paths that a learned potential proposed, 627 pulls and 14 bands met 161 sites and 59 converged saddles, in 21,644 force calls, of which the last 4,592 gained little or nothing. It had gone on from a lower site that was found after it first ended.", "barrier_eV": {"r²SCAN": 3.79, "r²SCAN+rVV10": 3.82, "PBEsol": 3.43, "HSE06": 3.5, "DD-PBE0": 3.54}, "r²SCAN": {"lowest_site": {"film's_bonds_changed": {"broken": {"Zr–O": 18}, "made": {"Zr–O": 19}}, "neighbours_Å": "O 2.15, O 2.18, O 2.30, O 2.35, O 2.38, O 2.50", "guest's_Bader_charge_e": 1.31, "cell's_moment_μB": 0, "film's_strain_energy_eV": 1.56, "atoms_within_3.6_Å_of_the_guest_xyz": "O 0.90 -0.11 1.95; O 1.61 -1.23 -0.81; O -0.34 0.01 -2.27; O 0.25 2.24 -0.66; O -1.83 0.50 1.43; O -0.68 -2.17 1.04; Zr -1.51 1.74 -1.89; Zr 0.62 -2.10 -2.33; Zr -0.38 1.12 3.05; Zr -2.44 -1.43 1.95; O -3.12 0.48 -1.41"}, "highest_top": {"distance_from_the_lowest_site_Å": 2.6, "film's_bonds_changed_since_then": {"broken": {"Zr–O": 19}, "made": {"Zr–O": 14}}, "neighbours_Å": "O 2.04, O 2.15, O 2.19, O 2.40, O 2.68, Zr 2.74", "guest's_Bader_charge_e": 1.25, "cell's_moment_μB": 0, "film's_strain_energy_eV": 3.5, "atoms_within_3.6_Å_of_the_guest_xyz": "O -1.26 -1.60 -0.18; O 0.68 1.69 1.15; O -0.12 0.91 -1.98; O 1.08 -1.37 1.65; O -1.50 -0.07 2.22; Zr 0.02 2.65 -0.72; Zr 0.33 -2.78 0.30; O -1.99 2.02 -0.15; Zr 0.48 0.50 2.93; O 1.96 -2.19 -0.78; O 2.84 0.30 -1.62; O -2.79 -0.26 -1.85"}, "hops": [{"top_eV": 0.86, "neighbours_at_the_top_Å": "O 2.12, O 2.19, O 2.27, O 2.31, O 2.44, O 2.60", "next_site_eV": 0.45, "neighbours_there_Å": "O 2.12, O 2.19, O 2.26, O 2.31, O 2.42", "guest_moves_Å": 0.3, "film's_largest_move_Å": 1.6}, {"top_eV": 1.86, "neighbours_at_the_top_Å": "O 2.05, O 2.15, O 2.18, O 2.56, O 2.67", "next_site_eV": 1.13, "neighbours_there_Å": "O 2.19, O 2.24, O 2.26, O 2.27, O 2.41, O 2.47", "guest_moves_Å": 3.4, "film's_largest_move_Å": 1.8, "lesser_sites_passed": 2}, {"top_eV": 3.79, "neighbours_at_the_top_Å": "O 2.04, O 2.15, O 2.19, O 2.40, O 2.68, Zr 2.74", "next_site_eV": 2.09, "neighbours_there_Å": "O 2.21, O 2.23, O 2.23, O 2.26, O 2.40, O 2.53", "guest_moves_Å": 0.3, "film's_largest_move_Å": 1.7, "lesser_sites_passed": 3}, {"top_eV": 3.39, "neighbours_at_the_top_Å": "O 2.23, O 2.23, O 2.25, O 2.37, O 2.49, O 2.50", "next_site_eV": 1.58, "neighbours_there_Å": "O 2.08, O 2.14, O 2.22, O 2.36, O 2.48", "guest_moves_Å": 2.5, "film's_largest_move_Å": 2.1, "lesser_sites_passed": 1}, {"top_eV": 3.39, "neighbours_at_the_top_Å": "O 2.29, O 2.29, O 2.32, O 2.38, O 2.44, O 2.50, O 2.59", "next_site_eV": 1.84, "neighbours_there_Å": "O 2.26, O 2.26, O 2.33, O 2.34, O 2.39, O 2.51", "guest_moves_Å": 2.8, "film's_largest_move_Å": 2.2}, {"top_eV": 3.67, "neighbours_at_the_top_Å": "O 2.04, O 2.09, O 2.24, O 2.32", "next_site_eV": 0.81, "neighbours_there_Å": "O 2.16, O 2.20, O 2.21, O 2.33", "guest_moves_Å": 4.5, "film's_largest_move_Å": 0.5}], "film's_bonds_changed_at_the_end": {"broken": {"Zr–O": 19}, "made": {"Zr–O": 18}}, "lasting_change_in_the_film_eV": -0.03}}}, "doubts": ["Some of these results are doubtful; see the notes after them."], "notes_on_the_results": {"doubts": ["In cell 1 the guest leaves the film damaged, so a lower way probably exists, which may be a collective one."]}, "run_times": ["further relaxations at one charge, in r²SCAN at the searches' cutoff, in our DFT code, 3 runs (109 atoms): 47 to 63 s each on one H100.", "a stretch of the search for hops, in r²SCAN at the searches' cutoff, in our DFT code, 8 runs (109 atoms): 290 to 741 s each on one H100.", "searches for saddles and their ends with a learned potential, and not DFT, 8 runs (109 atoms): 228 to 547 s each on one shared H100.", "saddles from proposed paths, in r²SCAN at the searches' cutoff, in our DFT code, 4 runs (109 atoms): 52 to 105 s each on one H100.", "bands that could complete a lower chain, in r²SCAN at the searches' cutoff, in our DFT code, 3 runs (109 atoms): 26 to 40 s each on one H100.", "single points in r²SCAN, with the search for lower states, in our DFT code, 11 runs (108 to 109 atoms): 87 to 707 s each on 8 vCPUs (AMD EPYC 9755).", "single points in r²SCAN, then r²SCAN+rVV10, then PBEsol, with the search for lower states, in our DFT code, 7 runs (109 atoms): 132 to 186 s each on 8 vCPUs (AMD EPYC 9755).", "single points in HSE06, then DD-PBE0, with the search for lower states, in our DFT code, 7 runs (109 atoms): 15 to 21 s each on one H100.", "relaxations of the film with the guest taken out, in r²SCAN at the searches' cutoff, in our DFT code, 4 runs (108 atoms): 203 to 481 s each on 4 vCPUs (AMD EPYC 9755)."]}